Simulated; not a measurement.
{"formula": "C8H4N2O2", "space_group": "P2_1/c", "property": "spin–orbit splittings at the band edges", "method": {"name": "r²SCAN with spin–orbit coupling", "program": "dft", "known_error": "In our tests on 11 semiconductors with no atom heavier than tellurium, r²SCAN's split-off energies were typically 5% under the measured ones (in Carrier and Wei, arXiv:cond-mat/0403409), while its gaps are usually too narrow, and its spin splittings have had only one test against measurement (Sakano et al., arXiv:1205.3005)."}, "notes": ["The bands, and so the gap, were made self-consistent with spin–orbit coupling, with no atom moved.", "The crystal has an inversion, which with time reversal keeps every level twofold, so no band's spins are split.", "Coordinates of k are in the reciprocal axes of the conventional cell.", "The remaining notes are on the crystal's structure and ground state.", "In a crystal of molecules, the gap in r²SCAN+rVV10 was typically 35 to 45% narrower than by G₀W₀ in our tests."], "values": {"r²SCAN_gap_without_the_coupling_eV": 3.26, "r²SCAN_gap_with_the_coupling_eV": 3.26, "valence_top_at": "Γ", "conduction_bottom_at": "zone-boundary point k = (0.5, 0.5, 0)", "valence_spin_splitting_meV": 0, "valence_spin_splitting_coefficient_α_eV_Å": 0, "conduction_spin_splitting_meV": 0, "conduction_spin_splitting_coefficient_α_eV_Å": 0}, "structure": {"cell": {"a": 7.313, "b": 3.603, "c": 11.964, "beta": 98.4}, "sites": [["C", "4e", 0.0476, 0.1369, 0.392], ["C", "4e", 0.1252, 0.0104, 0.5973], ["C", "4e", 0.1661, 0.1397, 0.4927], ["C", "4e", 0.4001, 0.2171, 0.6231], ["H", "4e", 0.0867, 0.2387, 0.3138], ["H", "4e", 0.4615, 0.6928, 0.3438], ["O", "4e", 0.3435, 0.227, 0.0108], ["N", "4e", 0.2803, 0.0654, 0.678]], "relaxed_in": "r²SCAN+rVV10", "starting_structure": "a measured one from the Crystallography Open Database"}, "ground_state": {"method": "r²SCAN+rVV10", "program": "dft", "energy_above_hull_meV_per_atom": 303, "magnetic_order": "none"}, "notes_on_the_results": {"notes": ["Without the coupling, neither edge is a threefold level that lies clear of the other bands, so no split-off energy is given."]}, "run_times": {"this_property": ["r²SCAN single point (32 atoms, 36 k-points): 12 s on 4 vCPUs (Intel Xeon).", "r²SCAN single point (32 atoms, 120 k-points): 7 s on 16 vCPUs (AMD EPYC).", "r²SCAN single point with band energies, 2 runs (32 atoms, 36 k-points): 6 s (bands at 26 k-points) and 9 s (bands at 86 k-points) on 16 vCPUs (AMD EPYC).", "r²SCAN+SOC single point with band energies (32 atoms, 36 k-points, with a search for the band edges over many further k-points): 10 s on 16 vCPUs (AMD EPYC).", "Together these used 9.3 vCPU-minutes."]}}